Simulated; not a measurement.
{"formula": "LaMn3Ti4O12", "space_group": "Im-3", "property": "magnetic moments under pressure", "method": {"name": "r²SCAN+U (U = 1.7 eV on Mn and 1.4 eV on Ti), from cells of slightly less and more volume with the shape and atoms relaxed, at 0 K", "program": "dft", "known_error": "In our tests of r²SCAN on three strongly magnetic metals, the net moment's fall with pressure was within 12% of the measured one in two of them, but three times too small in YFe₂, and in 29 crystals whose d ln m/d ln V was 1 or more, another meta-GGA found no magnetic order in half, and typically differed by a factor of two in the rest."}, "notes": ["The remaining notes are on the crystal's structure and ground state.", "r²SCAN+U can choose the wrong magnetic order, or give one to a crystal that really has none."], "caution": "The crystal's structure or ground state is in some doubt; see the notes after the results.", "values": {"log_moment_slope_with_log_volume": 0.02, "hydrostatic_bulk_modulus_GPa": 209}, "structure": {"cell": {"a": 7.589}, "sites": [["La", "2a", 0, 0, 0], ["Mn", "6b", 0, 0.5, 0.5], ["Ti", "8c", 0.25, 0.25, 0.25], ["O", "24g", 0, 0.1896, 0.2951]], "relaxed_in": "r²SCAN+U (U = 1.7 eV on Mn and 1.4 eV on Ti)", "starting_structure": "a calculated one from the Materials Project"}, "ground_state": {"method": "r²SCAN+U", "program": "dft", "energy_above_hull_meV_per_atom": 31, "magnetic_order": "ferromagnetic", "kind_of_order_is_decided_in_this_method": false}, "notes_on_the_results": {"notes": ["With 2% less and more volume (steps of 0.02 in ln V), and the shape and atoms relaxed, in the same magnetic order, the pressure changes by +4.35 and −4.00 GPa, which is a bulk modulus of 209 GPa.", "The integral of the spin density's size, which is 0.81 μB per atom, changes by −0.03% when squeezed and by +0.04% when stretched, so d ln m/d ln V is 0.02. The net moment doesn't change.", "The remaining notes are on the crystal's structure and ground state.", "The lowest calculated mixture of competing phases rests on the fitted energy of Mn, with which that metal's compounds are usually off by 0.1 eV for each of its atoms, and seldom by over 0.3. Alloys and other metal-rich compounds of Mn are left out in r²SCAN+U, and one of them might lower the mixture.", "The magnetic order is undecided, since the lowest states are too close to rank with confidence.", "The ground state's Fermi level lies about 0.8 eV above a gap of about 0.8 eV, with 1 electron between them for every 20 atoms.", "The crystal comes out as a metal with its U, which suits insulators: a U favours moments, and an order of charges or orbitals that would open a gap can be missed."]}, "run_times": {"this_property": ["r²SCAN+U relaxation in a fixed cell, 3 runs (20 atoms, 8×8×8 k-mesh, spin-polarised, 3 steps): 26 to 29 s each on 16 vCPUs (AMD EPYC), summing to 83 s."]}}